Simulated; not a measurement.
{"series": "Capture at the levels of Ge_Al–v_N in wurtzite AlN", "what_changes": "the charge", "about": "These values are gathered from the members' own records, and the series may have further members that aren't given here. A pair of members is compared in the methods that have both. The methods disagree on it if two put it in opposite orders, each by more than any stated margin, and it's otherwise too close to tell if one is within that margin. Signs are counted likewise. A percentage is null where the mean size is within the margin. Agreement between methods doesn't show that they're right.", "quantities": [{"quantity": "the level above the valence band, in eV", "methods_and_checks": ["DFT, in supercells of 120 to 224 sites, with the screened hybrid HSE06, r²SCAN with 1/ε∞ of exact exchange (DD-r²SCAN), the middle-range hybrid HISS and plain r²SCAN. Each has its own band edges and its own curves, along the line between the two charges' minima. A small v is a vacancy. HSE06's levels passed their lab check, missing 55 measured ones, mostly in Si, Ge and GaN, by 0.13 eV on average (10% of the gap), while HISS's and r²SCAN's failed it. HSE06's differences within a host missed by 0.14 eV, nearly their own mean size, its only three in oxides were about 0.4 eV too shallow, and no gate oxide or silicon nitride was checked."], "members": [{"member": "(+2/+1)", "HSE06": 3.01, "DD-r²SCAN": 3.5, "HISS": 3.59, "r²SCAN": 2.36}, {"member": "(+1/0)", "HSE06": 3.39, "DD-r²SCAN": 4.04, "HISS": 3.98, "r²SCAN": 2.89}, {"member": "(0/-1)", "note": "-1 is never the stable charge. Its own record has further notes.", "HSE06": 4.72, "DD-r²SCAN": 5.22, "HISS": 5.32, "r²SCAN": 4.07}, {"member": "(-2/-3)", "HSE06": 4.78, "DD-r²SCAN": 5.17, "HISS": 5.21, "r²SCAN": 4.15}], "agreement": {"margin": 0.03, "all methods": {"on_each_member's_sign": {"agree": 4, "disagree": 0}, "on_each_pair's_order": {"agree": 5}}, "DD-r²SCAN against HSE06": {"on_each_member's_sign": {"agree": 4, "disagree": 0}, "on_each_pair's_order": {"agree": 5}, "mean_difference": 0.507, "mean_absolute_difference_as_percent_of_the_mean_size": 12.8, "mean_absolute_difference_in_changes_between_members_as_percent_of_their_mean_size": 11.9}, "HISS against HSE06": {"on_each_member's_sign": {"agree": 4, "disagree": 0}, "on_each_pair's_order": {"agree": 5}, "mean_difference": 0.55, "mean_absolute_difference_as_percent_of_the_mean_size": 13.8, "mean_absolute_difference_in_changes_between_members_as_percent_of_their_mean_size": 7.8}, "r²SCAN against HSE06": {"on_each_member's_sign": {"agree": 4, "disagree": 0}, "on_each_pair's_order": {"agree": 6, "disagree": 0}, "mean_difference": -0.607, "mean_absolute_difference_as_percent_of_the_mean_size": 15.3, "mean_absolute_difference_in_changes_between_members_as_percent_of_their_mean_size": 7.1}}}, {"quantity": "the mean of the two charges' relaxation energies, in eV", "methods_and_checks": ["DFT, in supercells of 120 to 224 sites, with the screened hybrid HSE06, r²SCAN with 1/ε∞ of exact exchange (DD-r²SCAN), the middle-range hybrid HISS and plain r²SCAN. Each has its own band edges and its own curves, along the line between the two charges' minima. A small v is a vacancy. These missed their lab check: 20 in HSE06, mostly in GaN, were too large by 0.17 eV on average (53% of their mean), as an offset and not a factor, though changes within a host were good to 28%."], "members": [{"member": "(+2/+1)", "HSE06": 0.98, "DD-r²SCAN": 1.04, "HISS": 1.07, "r²SCAN": 0.95}, {"member": "(+1/0)", "HSE06": 0.8, "DD-r²SCAN": 0.85, "HISS": 0.87, "r²SCAN": 0.79}, {"member": "(0/-1)", "note": "-1 is never the stable charge. Its own record has further notes.", "HSE06": 0.77, "DD-r²SCAN": 0.82, "HISS": 0.84, "r²SCAN": 0.77}, {"member": "(-2/-3)", "HSE06": 0.88, "HISS": 1.01, "r²SCAN": 0.81}]}, {"quantity": "the classical barrier to capturing an electron, in eV, where the level is in the gap and the curves give one under 2.5", "methods_and_checks": ["DFT, in supercells of 120 to 224 sites, with the screened hybrid HSE06, r²SCAN with 1/ε∞ of exact exchange (DD-r²SCAN), the middle-range hybrid HISS and plain r²SCAN. Each has its own band edges and its own curves, along the line between the two charges' minima. A small v is a vacancy. These missed their lab check: half of 16 in HSE06 were 0.12 to 2.3 eV where the measured activation energy is under 0.09, so a high one doesn't show that the real capture is slow."], "members": [{"member": "(+2/+1)", "note": "HSE06's, DD-r²SCAN's, HISS's and r²SCAN's rest on an extended curve."}, {"member": "(+1/0)"}, {"member": "(0/-1)", "note": "-1 is never the stable charge. Its own record has further notes. HSE06's, DD-r²SCAN's, HISS's and r²SCAN's rest on an extended curve.", "HSE06": 0.0, "HISS": 0.07, "r²SCAN": 0.0}, {"member": "(-2/-3)", "HSE06": 0.01, "DD-r²SCAN": 0.04, "HISS": 0.01, "r²SCAN": 0.0}]}, {"quantity": "the classical barrier to capturing a hole, in eV, where the level is in the gap and the curves give one under 2.5", "methods_and_checks": ["DFT, in supercells of 120 to 224 sites, with the screened hybrid HSE06, r²SCAN with 1/ε∞ of exact exchange (DD-r²SCAN), the middle-range hybrid HISS and plain r²SCAN. Each has its own band edges and its own curves, along the line between the two charges' minima. A small v is a vacancy. These missed their lab check: half of 16 in HSE06 were 0.12 to 2.3 eV where the measured activation energy is under 0.09, so a high one doesn't show that the real capture is slow."], "members": [{"member": "(+2/+1)"}, {"member": "(+1/0)", "note": "HSE06's is over 2.5."}, {"member": "(0/-1)", "note": "-1 is never the stable charge. Its own record has further notes. HSE06's is over 2.5."}, {"member": "(-2/-3)", "note": "HSE06's is over 2.5."}]}]}